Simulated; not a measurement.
{"molecule": "SiMe3(dmae)", "what": "The cross section and rate for the ionisation of (2-dimethylaminoethoxy)trimethylsilane by electrons, with its polarisability, in the gas", "formula": "C7H19NOSi", "ligands": {"Me": "methyl", "dmae": "2-dimethylaminoethoxo"}, "about": "Each species is calculated as one molecule in vacuum, in its lowest form found. Molecules are chosen to fill series, and some have never been made.", "series": ["The ions of MMe3(dmae), in the gas", "The ions of Si(dmae)X3, in the gas", "The ions of SiMe3X, in the gas"], "method": {"structure": "The lowest form found of the neutral, a singlet, from starts that the learned potential OrbMol-v2 proposed. It was relaxed in ωB97X-D3(BJ), in PySCF.", "cross_section": "The binary-encounter-Bethe (BEB) model of Kim and Rudd (Phys. Rev. A 50, 3954), a formula with no fitted constant, on the binding and kinetic energies of Hartree–Fock orbitals from PySCF 2.15.1. Those are in def2-TZVP. The level with the largest share (99%) of the orbital that ωB97X-D3(BJ)'s ion lacks is moved to ωB97M-V's vertical ionisation energy, as is any that lies above that, and the others keep Hartree–Fock's energies, which are often too deep. The rates depend strongly on those levels, so they're rougher than the peak. It's the total over all the ions that a collision gives, but leaves out excitation followed by autoionisation. Orbitals of like energies are listed together. Atoms beyond Ne have that basis uncontracted, and SBKJC core potentials, after Huo and Kim (Chem. Phys. Lett. 319, 576). Ionisation from those cores is left out.", "on_G₀W₀'s_levels": "The same sum, on ωB97X-D3(BJ)'s orbitals in that basis, with their binding energies from PySCF's G₀W₀ (density-fitted, by analytic continuation), and with no level moved. Each estimates a band of the photoelectron spectrum, without spin–orbit coupling, though beyond about 20 eV a real band often breaks up into satellites. Levels that DFT puts deeper than 40 eV only keep DFT's energies, and are marked so. A level's make-up is Löwdin's, in the free atoms' orbitals.", "dipole_and_polarisability": "ωB97M-V without its VV10 term, in PySCF, with all electrons in x2c-TZVPPall and diffuse functions. The polarisability is the electronic part alone, from the dipole in small static fields."}, "checks_against_measurements": ["On 13 measured peak cross sections of main-group molecules (etchants, CO2 and halides of Si, Ga, Ge and Sn), BEB on Hartree–Fock's levels is off by a mean of 1.54 Å² (20.6%), and it misses the limits that were set beforehand (20% in values, 50% in their differences, and 85% of those with the right sign). Its mean signed error is -9.8%, and its largest is 3.71 Å². Its differences between related molecules are 38% off, and 10 of the 11 that are clearly not zero have the right sign. On those 13, BEB on G₀W₀'s levels is off by 22.7%, and misses the limits too. On 7 more (alcohols, oxides of nitrogen and C2H2), which are too few to judge, the two are off by 12.5% and 20.6%, or 16.1% and 19.5% with a rough value for SiMe4.", "The rates, and the cross sections away from the peak, aren't checked.", "On 240 measured photoelectron bands up to 20 eV, of 50 small closed-shell molecules with no metal (matched in order), G₀W₀ is off by a mean of 0.24 eV (1.6%) and at most 1.0 eV, which passes the limit of 3% that was set beforehand. On 58 measured first bands of closed shells, many with heavy atoms, G₀W₀ is off by a mean of 0.15 eV (1.3%) and at most 0.5 eV, which passes the limit of 3% that was set beforehand. Radicals' aren't checked.", "On 16 measured polarisabilities (of hydrides, halides, three metallocenes and OsO4), ωB97M-V is off by a mean of 0.31 Å³ (3.6%), which passes the limit of 6% that was set beforehand, as do its trends. It had no case like this one, so this counts as unchecked."], "vertical_ionisation_energy_eV": {"ωB97M-V": 8.39, "PBE0-D3(BJ)": 8.12, "r²SCAN-D4": 7.88, "B2GP-PLYP-D3(BJ)": 8.37}, "Hartree–Fock_orbitals_[binding_eV,kinetic_eV,electrons]": [[9.8, 44.1, 2, "moved to the ionisation energy"], [10.9, 39.3, 2], [11.3, 34.1, 2], [12.4, 41.9, 4], [13.6, 36.5, 2], [13.9, 35.0, 2], [14.1, 29.6, 6], [14.5, 28.6, 4], [15.0, 25.6, 6], [15.4, 31.0, 2], [15.8, 28.3, 2], [16.4, 35.3, 2], [16.9, 33.7, 2], [17.6, 32.1, 2], [18.0, 29.2, 2], [18.8, 35.0, 2], [21.6, 38.6, 2], [23.8, 40.2, 2], [24.8, 33.0, 4], [25.9, 30.4, 2], [26.0, 36.1, 2], [27.3, 39.7, 2], [33.5, 46.8, 2], [36.3, 67.7, 2], [305.5, 435.9, 14], [423.2, 601.9, 2], [558.6, 794.3, 2]], "BEB_cross_section_Å²": {"10 eV": 0.266, "12 eV": 0.761, "15 eV": 2.47, "20 eV": 7.98, "30 eV": 16.5, "50 eV": 23.8, "70 eV": 25.6, "100 eV": 25.1, "200 eV": 20.0, "500 eV": 11.8, "1000 eV": 7.14}, "its_peak": {"eV": 77, "Å²": 25.6}, "BEB_rate_coefficient_for_Maxwellian_electrons_m³_per_s": {"kT = 2 eV": {"value": 5.1e-16, "with_the_methods'_highest_and_lowest_ionisation_energies": [5.1e-16, 6.3e-16]}, "kT = 3 eV": {"value": 4.1e-15, "with_the_methods'_highest_and_lowest_ionisation_energies": [4.1e-15, 4.6e-15]}, "kT = 5 eV": {"value": 2.9e-14, "with_the_methods'_highest_and_lowest_ionisation_energies": [2.9e-14, 3e-14]}, "kT = 10 eV": {"value": 1.6e-13, "with_the_methods'_highest_and_lowest_ionisation_energies": [1.6e-13, 1.7e-13]}}, "on_G₀W₀'s_levels": {"G₀W₀_levels_[binding_eV,kinetic_eV,electrons,make-up]": [[8.7, 45.3, 2, "63% N 2p, 21% H 1s"], [9.9, 47.1, 2, "42% C 2p, 38% O 2p"], [10.4, 40.7, 2, "50% C 2p, 27% O 2p"], [11.3, 39.5, 4, "42% C 2p, 27% O 2p"], [12.7, 36.5, 2, "50% C 2p, 31% H 1s"], [13.0, 36.7, 2, "49% C 2p, 28% H 1s"], [13.3, 30.7, 6, "56% C 2p, 36% H 1s"], [13.6, 28.9, 4, "58% C 2p, 34% H 1s"], [14.1, 26.2, 6, "59% C 2p, 34% H 1s"], [14.3, 31.1, 2, "52% C 2p, 25% H 1s"], [14.7, 27.1, 2, "55% C 2p, 24% H 1s"], [15.0, 33.0, 2, "50% C 2p, 21% H 1s"], [15.6, 34.2, 2, "49% C 2p, 20% H 1s"], [16.1, 31.0, 2, "53% C 2p"], [16.5, 30.0, 2, "51% C 2p, 21% H 1s"], [17.2, 34.4, 2, "42% C 2p, 26% O 2p"], [19.4, 39.6, 2, "30% H 1s, 27% C 2p"], [21.2, 41.5, 2, "33% C 2s, 27% H 1s"], [21.8, 33.9, 4, "51% C 2s, 37% H 1s"], [22.7, 30.9, 2, "48% C 2s, 32% H 1s"], [23.0, 37.3, 2, "47% C 2s, 31% H 1s"], [23.9, 40.6, 2, "47% C 2s, 20% H 1s"], [28.6, 47.9, 2, "40% N 2s, 26% C 2s"], [30.7, 67.0, 2, "61% O 2s"], [279.5, 435.5, 14, "99% C 1s", "DFT's"], [392.1, 601.4, 2, "100% N 1s", "DFT's"], [522.2, 793.8, 2, "100% O 1s", "DFT's"]], "BEB_cross_section_Å²": {"10 eV": 0.208, "12 eV": 1.02, "15 eV": 3.6, "20 eV": 10.1, "30 eV": 19.6, "50 eV": 27.3, "70 eV": 28.9, "100 eV": 28.1, "200 eV": 22.2, "500 eV": 13.0, "1000 eV": 7.83}, "its_peak": {"eV": 74, "Å²": 28.9}, "BEB_rate_coefficient_for_Maxwellian_electrons_m³_per_s": {"kT = 2 eV": 6.4e-16, "kT = 3 eV": 5.3e-15, "kT = 5 eV": 3.6e-14, "kT = 10 eV": 1.9e-13}, "agreement": "Its first level, at 8.69 eV, is 4% above ωB97M-V's vertical ionisation energy. Its peak is 13% above that on Hartree–Fock's levels, and its rate at kT = 3 eV is 29% above theirs."}, "in_ωB97M-V": {"dipole_moment_D": 1.76, "mean_polarisability_Å³": 18.8}, "atoms_in_ωB97X-D3(BJ)_Å": "Si 0.000 0.000 0.000; C -0.545 -0.319 1.760; H -1.084 0.544 2.184; H -1.234 -1.180 1.779; H 0.308 -0.557 2.411; C -1.495 0.236 -1.095; H -1.187 0.477 -2.125; H -2.110 -0.678 -1.131; H -2.127 1.061 -0.731; C 0.996 -1.443 -0.643; H 1.392 -1.227 -1.648; H 1.840 -1.663 0.025; H 0.364 -2.343 -0.717; O 0.841 1.425 -0.119; C 1.589 2.086 0.874; C 2.996 1.519 1.009; N 3.014 0.203 1.638; C 4.174 -0.578 1.243; C 2.916 0.287 3.085; H 1.065 2.051 1.847; H 1.660 3.148 0.585; H 3.411 1.428 -0.007; H 3.638 2.242 1.561; H 5.133 -0.116 1.563; H 4.194 -0.694 0.149; H 4.116 -1.583 1.691; H 2.817 -0.722 3.514; H 2.027 0.864 3.380; H 3.806 0.774 3.542", "run_times": ["ωB97X-D3(BJ) relaxations of a neutral species, with its vibrations, and its single points in four functionals and with spin–orbit coupling, and its ions at that structure, its Hartree–Fock orbitals and its dipole in small fields, in PySCF (29 atoms): 1,031 s on 16 vCPUs (AMD EPYC).", "ωB97X-D3(BJ) single points of a neutral and its cation, with the neutral's Hartree–Fock orbitals and G0W0 levels, in PySCF (29 atoms): 354 s on 16 vCPUs (AMD EPYC)."]}